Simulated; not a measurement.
{"formula": "TiPt9Al2", "space_group": "P4/mmm", "property": "Bader charges", "method": {"name": "r²SCAN, with Bader's analysis of the density", "program": "our DFT code", "known_error": "In our tests on over 100 crystals, our DFT code's and VASP's mean charges of an element differed by 0.01 e in the median, and by about 0.3 e at most, in perchlorates, where our DFT code's match a calculation with all the electrons."}, "notes": ["Sites are numbered by element in the order of the structure's list, and are given only where an element's atoms differ by 0.05 e or more.", "A Bader charge is not an oxidation state: in a salt it's usually smaller, and in an alloy it also counts how the atoms share the space.", "Our own script averages the atoms' charges, and gives any maximum of the density on a bond between two like atoms of a non-metal or metalloid to those atoms.", "Electrons between the atoms, as in an electride, count as an atom's unless the density has a maximum there.", "The values leave out spin–orbit coupling."], "structure": {"cell": {"a": 3.902, "c": 11.681}, "sites": [["Ti", "1a", 0, 0, 0], ["Pt", "1c", 0.5, 0.5, 0], ["Pt", "2e", 0, 0.5, 0.5], ["Pt", "2h", 0.5, 0.5, 0.3333], ["Pt", "4i", 0, 0.5, 0.1658], ["Al", "2g", 0, 0, 0.3374]], "relaxed_in": "r²SCAN", "starting_structure": "a calculated one from the Alexandria database"}, "values": {"mean_charges_e": {"Ti": 1.7, "Pt": -0.66, "Al": 2.14}, "charges_of_unlike_sites_e": {"Pt1": -0.53, "Pt2": -0.77, "Pt3": -0.74, "Pt4": -0.61}, "mean_basin_volumes_Å3": {"Ti": 8.6, "Pt": 17.6, "Al": 5.3}}, "ground_state": {"method": "r²SCAN", "program": "our DFT code", "energy_above_hull_meV_per_atom": 0, "magnetic_order": "none"}, "run_times": {"this_property": ["Our DFT code, r²SCAN single point with Bader charges (12 atoms, 486 k-points): 32 s on 4 vCPUs (AMD EPYC)."]}}